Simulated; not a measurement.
{"formula": "SrCd2As2", "space_group": "P-3m1", "property": "large polarons", "method": {"name": "r²SCAN+rVV10, by Fröhlich's model and Feynman's solution of it, from the band masses, the Born charges and the vibrations at Γ, with the response to a field in r²SCAN", "program": "dft", "known_error": "In our tests on six simple semiconductors and halides, the electrons' coupling lay within 20% of the value that follows from measurements in five (listed by Devreese, arXiv:cond-mat/0004497) and was half of it in CuCl (whose measured phonon we took from memory), and holes, edges of d or f bands and compounds of Pb, Bi or Po weren't tested."}, "notes": ["Spin–orbit coupling is left out. Where an edge is made of the levels of As, other than s levels, it can change that carrier's mass severalfold, and the other values change with the mass.", "Masses are in electron masses, at the polar phonons' energy from each band edge, and α is the Fröhlich coupling. The model leaves out short-range forces, which can trap a carrier whatever its α."], "caution": "Some of these results are doubtful; see the notes after them.", "structure": {"cell": {"a": 4.454, "c": 7.401}, "sites": [["Sr", "1a", 0, 0, 0], ["Cd", "2d", "1/3", "2/3", 0.3682], ["As", "2d", "1/3", "2/3", 0.7499]], "relaxed_in": "r²SCAN+rVV10", "starting_structure": "a calculated one from the Materials Project"}, "values": {"electron_frohlich_coupling": 0.244, "electron_polaron_binding_meV": 5.9, "electron_polaron_mass_m_e": 0.075, "hole_frohlich_coupling": 0.472, "hole_polaron_binding_meV": 11, "hole_polaron_mass_m_e": 0.32, "mean_longitudinal_polar_phonon_meV": 24}, "ground_state": {"method": "r²SCAN+rVV10", "program": "dft", "energy_above_hull_meV_per_atom": 0, "magnetic_order": "none"}, "notes_on_the_results": {"notes": ["ε∞ is 11.26 and ε₀ is 19.2, and 1/ε∞ − 1/ε₀, as a mean over directions, is 0.0369. The longitudinal polar modes that screen most lie at about 24 meV.", "Electrons, at Γ: the conductivity mass is 0.072, and α uses ⟨√m⟩² = 0.075. Summed over the polar modes, α is 0.24, and with a mean phonon of 24 meV the length √(ħ/2mω) is 46.0 Å. The polaron is bound by 5.9 meV, and its mass is 0.075.", "Holes, at Γ: the conductivity mass is 0.29, and α uses ⟨√m⟩² = 0.28, over 2 bands. Summed over the polar modes, α is 0.47, and with a mean phonon of 24 meV the length √(ħ/2mω) is 23.9 Å. The polaron is bound by 11.4 meV, and its mass is 0.32. With the band's anisotropy, the coupling is taken to add to the polaron's mass as α = 0.54 would in a round band. By direction and band, the masses run from about 0.049 to 1.0 or more, so one mass stands for them only roughly.", "With so narrow a calculated gap, ε∞ and a light band's mass can be far off, and the polarons' values with them.", "The remaining notes are on the crystal's structure and ground state.", "At its size, the gap in r²SCAN+rVV10 is typically 20 to 40% too narrow, by our tests, and can be under half the real one."]}, "run_times": {"this_property": ["r²SCAN+rVV10 finite-difference Γ-point phonons with their ground state (5 atoms, 375 k-points): 20 s on 16 vCPUs (AMD EPYC).", "r²SCAN DFPT permittivity and Born charges with their ground state (5 atoms, 375 k-points, further k-points of its own for the field's response): 41 s on 4 vCPUs (Intel Xeon 6975P-C).", "r²SCAN+rVV10 single point with band energies (5 atoms, 240 k-points, bands at 56 k-points): 9 s on 4 vCPUs (AMD EPYC).", "Together these used 8.7 vCPU-minutes."]}}